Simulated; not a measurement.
{"formula": "MnSc3Se6", "space_group": "R-3", "property": "magnetic ground state among collinear orders", "method": {"name": "r²SCAN", "program": "dft", "known_error": "On insulators without a U in our tests, it told rightly whether a magnet has a net moment or is an antiferromagnet in 124 of 135, missed measured ordered moments by 0.4 μB on average, and gave an order to 9 of 22 that really have none. Its competing phases and elements may have used any of our builds. Put on one zero, their energies agreed within 0.13 meV per atom in nine of ten, but about one magnetic run in fifty ended in another state."}, "notes": ["The moments are spins alone, and a site's is that within a sphere whose radius is about 0.4 of its atom's shortest bond.", "A label such as Mn1 counts that element's sites, in the structure's order."], "caution": "Some of these results are doubtful; see the notes after them.", "values": {"magnetic_order": "ferromagnetic", "kind_of_order_is_decided_in_this_method": true, "net_moment_μB_per_formula_unit": 4.0, "magnetisation_T": 0.19, "site_moments_μB": {"Mn1": 3.45, "Mn2": 4.32, "Se2": -0.06}, "list_of_orders": [{"order": "parallel spins", "energy_meV_per_magnetic_atom": 0}, {"order": "spins opposed in half of the Mn1–Mn2 pairs at 6.76 Å and 1/6 at 6.78 Å", "energy_meV_per_magnetic_atom": 5.0}, {"order": "spins opposed in all of the Mn1–Mn2 pairs at 6.76 Å and 1/3 at 6.78 Å", "energy_meV_per_magnetic_atom": 9.5}, {"order": "spins opposed in half of the Mn1–Mn2 pairs at 6.76 Å and half at 6.78 Å", "energy_meV_per_magnetic_atom": 12.2}]}, "structure": {"cell": {"a": 11.079, "c": 13.514}, "sites": [["Mn", "3a", 0, 0, 0], ["Mn", "3b", 0, 0, 0.5], ["Sc", "18f", 0.0579, 0.274, 0.206], ["Se", "18f", 0.0118, 0.2105, 0.3965], ["Se", "18f", 0.0352, 0.1893, 0.8804]], "relaxed_in": "r²SCAN", "starting_structure": "a calculated one from the Alexandria database"}, "ground_state": {"method": "r²SCAN", "program": "dft", "energy_above_hull_meV_per_atom": 109}, "notes_on_the_results": {"notes": ["By their coarse meshes of k-points, the list's energies can be several meV off.", "This is the lowest state found from six collinear starts. The list's distances and energies, per Mn, are from rougher runs with fewer k-points, on the structure relaxed from parallel spins. With the full k-points, and relaxed only where that promised a gain, the best other state of short period (spins opposed in all of the pairs at 6.76 Å and 1/3 at 6.78 Å) lies 9.5 meV per Mn higher. An order that turns over less often, as with two layers up and two down, or unevenly, as with one spin in four, lies closer to parallel spins, at +5.0 meV per Mn with the full k-points, but isn't counted as the best other state. The list leaves out further states, from +15.9 up.", "Calculated moments can open a gap as narrow as this crystal's in one that is really a metal, as r²SCAN's do in TaSe₂, though a real gap may also be wider."]}}